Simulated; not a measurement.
{"formula": "Y2GeSi2", "space_group": "Immm", "property": "relaxed structure and formation energy", "method": {"name": "r²SCAN", "program": "dft", "known_error": "On alloys and other crystals with few anions or none in our tests, it missed measured formation enthalpies by 0.05 eV per atom and volumes by 1.5% on average. Its competing phases and elements may have used any of our builds. Put on one zero, their energies agreed within 0.13 meV per atom in nine of ten, but about one magnetic run in fifty ended in another state."}, "notes": ["A learned potential took the relaxation's first steps, and DFT finished it. No distortion of lower symmetry was looked for, except any that an order of spins or orbitals brings, so the crystal may be unstable against one.", "The hull is built from a list of measured and predicted phases of these elements, in the same method. Most of those were relaxed by a learned potential and then loosely by DFT, which in a few left the potential's cell as it was.", "In our tests the cohesive energies of 22 transition metals missed by 0.4 eV per atom on average, and a compound carries its elements' errors in proportion.", "The states at the Fermi level are averaged over about 0.1 eV.", "The formation energy is relative to hcp Y (ferromagnetic in r²SCAN, unlike the real metal; the moments lower that metal by about 40 meV per Y atom), diamond Ge and diamond Si.", "Our list of phases has no other structure of this formula, so none was compared."], "structure": {"cell": {"a": 4.017, "b": 6.148, "c": 8.399}, "sites": [["Y", "4i", 0, 0, 0.2752], ["Ge", "2b", 0, 0.5, 0.5], ["Si", "4g", 0, 0.3063, 0]], "relaxed_in": "r²SCAN", "before_relaxation": {"source": "a calculated one from the Alexandria database", "space_group": "Immm", "cell": {"a": 4.036, "b": 6.131, "c": 8.425}, "sites": [["Y", "4i", 0, 0, 0.2772], ["Ge", "2b", 0, 0.5, 0.5], ["Si", "4g", 0, 0.3048, 0]]}}, "values": {"formation_energy_eV_per_atom": -0.736, "energy_above_hull_meV_per_atom": 49, "cohesive_energy_eV_per_atom": 5.03, "band_gap_eV": 0.0, "states_at_fermi_level_per_eV_per_atom": 0.25, "unenhanced_sommerfeld_coefficient_mJ_per_K2_per_mol_of_atoms": 0.6, "density_g_per_cm3": 4.91, "volume_Å3_per_atom": 20.74, "magnetic_order": "none", "dimensions_of_bonding": 3, "is_polar": false, "nearest_neighbours_Å": {"Si–Si": 2.38, "Ge–Si": 2.75, "Y–Si": 2.98}, "neighbours": {"Y": "6 Si (2 at 2.98 and 4 at 3.00 Å), 4 Ge (2 at 3.06 and 2 at 3.61 Å) and 5 Y (4 at 3.70 and 1 at 3.78 Å)", "Ge": "4 Si at 2.75 Å and 8 Y (4 at 3.06 and 4 at 3.61 Å)", "Si": "1 Si at 2.38 Å, 2 Ge at 2.75 Å and 6 Y (2 at 2.98 and 4 at 3.00 Å)"}, "lowest_mixture_of_other_formulas": [{"formula": "Y3Si5", "space_group": "P-62c", "share_of_atoms": 0.64, "formation_energy_eV_per_atom": -0.725, "structure_is_from": "our own calculations"}, {"formula": "Y2Ge3", "space_group": "Fmmm", "share_of_atoms": 0.2, "formation_energy_eV_per_atom": -0.826, "structure_is_from": "our own calculations"}, {"formula": "YGe", "space_group": "Cmcm", "share_of_atoms": 0.16, "formation_energy_eV_per_atom": -0.977, "structure_is_from": "the Materials Project"}], "energy_above_that_mixture_meV_per_atom": 49}, "notes_on_the_results": {"notes": ["The relaxed crystal is itself among the listed phases, one from Alexandria.", "No lower state came from starting with parallel spins.", "Its electrons could fill whole bands, but these overlap the next by at least 1.98 eV."]}, "run_times": {"relaxation_and_ground_state": ["The learned potential PET-MAD, first guess at the structure, which DFT may not use (5 atoms): 11 s on 4 vCPUs (AMD EPYC).", "r²SCAN single point, 5 runs (5 atoms): from 3 s (288 k-points, light settings) to 11 s (96 k-points, spin-polarised) on 4 vCPUs, summing to 35 s.", "r²SCAN relaxation (5 atoms, 360 k-points, 6 steps): 14 s on 4 vCPUs (Intel Xeon 6975P-C).", "r²SCAN single point with band energies (5 atoms, 576 k-points, bands at 331 k-points): 30 s on 4 vCPUs (Intel Xeon Platinum 8259CL).", "Together these used 6.0 vCPU-minutes."]}}